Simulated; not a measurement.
{"material": "amorphous Al₀.₆Si₀.₄O₁.₇ on Si", "family": "amorphous oxides melted in DFT on cubic channels", "design": {"channel": "Si", "host": "Al", "guest": "Si", "share": 0.4, "nitrogen": 0}, "what": "band alignment of amorphous Al₀.₆Si₀.₄O₁.₇ and Si(001), as the mean of 4 stacks", "method": "A stack is periodic, with two abrupt interfaces on Si(001), and has no native oxide, interlayer, hydrogen or fixed charge. The insulator has just enough extra anions to take the electrons of the faces' cut bonds. The insulator was first melted and quenched between the faces by the learned potential PET-MAD. It was melted again by Langevin dynamics in r²SCAN (420 eV, Γ point, steps of 3 fs, every mass set to 25 u), for 3.6 ps at 4500 K, and cooled over 8.1 ps. The channel was held as the potential had left it, and its outer three planes were freed below 1100 K. Then r²SCAN relaxed it for up to about eight steps at one k-point, with the channel's inner planes held, and lined up the two sides by the potentials at their atoms. The insulator's edges are medians over 6 cells of the glass alone, which PET-MAD quenched and r²SCAN relaxed. They are from PBE0 with 1/ε∞ of exact exchange, in one snapshot of PET-MAD's zero-point and 300 K vibrations. The channel's edges are HSE06's at r²SCAN's lattice, with the valence edge raised as spin–orbit coupling raises r²SCAN's. The code is our DFT code, but for the channel's lattice and spin–orbit shift and the glass's ε∞, which are VASP's. The optical permittivity is from r²SCAN in VASP.", "check_against_measurements": {"summary": "This method failed its check, on eight pairs whose measured values were already known, all by internal photoemission in one group. The insulator's conduction edge over the channel's valence edge was 0.46 eV off about its mean miss (root mean square), where 0.35 was asked. The same stacks gave about 0.6 without the DFT melt, and one value for every pair would give 0.22. The edge lay 0.4 eV too low on silicon, on average, with ZrO₂'s 0.9 eV too low, and 0.4 eV too high on Ge and GaAs. Barriers for holes weren't scored. The channel's gap, which the barrier for electrons subtracts, is unchecked, as are the density, the permittivity and the bonds.", "properties": {}}, "caveats": ["The channel's faces keep much of the shape that the potential gave them. In trials, about three quarters of silicon's bonds to the insulator outlasted the DFT melt, and a third of Ge's and GaAs's. A silica-rich glass may melt only in part, as half or more of a silica layer's bonds outlasted it too.", "A stack has a gap if r²SCAN gives it over 0.3 eV at its one k-point. The others are averaged in, and the mean is unsound if they are the majority.", "By our own rule, a cell is partly crystallised if its cations' strongest Bragg peak is over half a perfect crystal's. Glassy ones have 0.15 to 0.4 of it, and some lie between.", "The hybrid's gaps of these glasses can miss those of real films by about 2 eV either way. Silica's is 9.9 eV against a measured 8.9 (Afanas'ev and Stesmans, 2000)."], "against_photoemission": "This very pair wasn't compared. In the check's Al₂O₃ on Si, the insulator's conduction edge over the channel's valence edge is 0.46 eV below the median of 4 series of measurements (whose values span 0.6 eV), and the barrier for holes is 1.09 eV above the median of 6 series of measurements (whose values span 1.0 eV). This design may miss by another amount.", "percent_of_stacks_with_a_gap": 100.0, "channel_gap_ev": 1.117, "values": {"electron_barrier_ev": 2.005, "hole_barrier_ev": 5.02, "insulator_gap_ev": 8.142, "density_g_cm3": 2.423, "optical_permittivity": 2.313}, "standard_errors_of_sampling": {"electron_barrier_ev": 0.291, "hole_barrier_ev": 0.284, "insulator_gap_ev": 0.098, "density_g_cm3": 0.053, "optical_permittivity": 0.035}, "standard_deviation_between_stacks_ev": 0.564, "with_the_glass_edges_from": {"r2scan": {"electron_barrier_ev": 1.024, "hole_barrier_ev": 2.677}, "hse06": {"electron_barrier_ev": 1.266, "hole_barrier_ev": 3.543}, "dielectric_dependent_pbe0_at_rest": {"electron_barrier_ev": 2.169, "hole_barrier_ev": 5.155}}, "partly_crystallised_but_counted_with_the_rest": {"stacks": "0 of 4", "cells_of_the_glass": "0 of 6"}, "without_the_dft_melt": {"electron_barrier_ev": null, "hole_barrier_ev": null, "why_null": "On silicon, melts by this potential put the conduction edges of Al₂O₃, AlN and ZrO₂ 0.9 to 1.7 eV below those from internal photoemission, so such melts' barriers are left null where the cations are mostly Al or mostly Zr."}, "definitions": "The barrier for holes is the channel's valence edge less the insulator's, and that for electrons is the insulator's conduction edge less the channel's. By our own rule, the glass's valence edge passes over one filled level for every 20 anions, which in oxides usually puts it 0.2 to 0.7 eV under the highest, and with nitrogen can put it further. Its conduction edge passes over up to as many empty levels that are spread over fewer than ten atoms.", "run_times": ["r²SCAN and HSE06 on the channel's crystal in our DFT code (8 atoms): 26 s on 16 vCPUs (Intel Xeon).", "melt, quench and vibrations of the glass with PET-MAD, 6 runs (116 atoms): 2,317 to 2,415 s each on 4 vCPUs (AMD EPYC).", "r²SCAN relaxation of the glass in our DFT code, 6 runs (116 atoms): 118 to 211 s each on 16 vCPUs (AMD EPYC, Intel Xeon).", "levels of the glass in our DFT code, once with HSE06 and twice with dielectric-dependent PBE0, 6 runs (116 atoms): 167 to 314 s each on 16 vCPUs (AMD EPYC, Intel Xeon).", "melt and quench of the insulator on the channel with PET-MAD, 4 runs (239 atoms): 591 to 887 s each on 16 vCPUs (Intel Xeon).", "r²SCAN dynamics of the stack in our DFT code, 156 runs (239 atoms): 375 to 2,067 s each on 16 vCPUs (AMD EPYC, Intel Xeon).", "r²SCAN relaxation of the stack in our DFT code, 8 runs (239 atoms): 81 to 166 s each on 16 vCPUs (AMD EPYC)."]}